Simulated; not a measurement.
{"formula": "Hf3RhIr2", "space_group": "P4/mmm", "property": "electric field gradients and quadrupole couplings", "method": {"name": "r²SCAN", "program": "dft", "known_error": "These runs use's own PAW data, which differ from the ground state's."}, "notes": ["The gradients are for atoms at rest. Vzz is the tensor's principal value of largest size. A coupling is the size of eQVzz/h, for the isotope's tabulated quadrupole moment Q (Stone, IAEA, INDC(NDS)-0833, 2021). A site's number counts its element's sites in the structure's order.", "Spin–orbit coupling is left out, which can move the gradients at and beside Hf and Ir. In our tests it moved some heavy elements' by next to nothing, and Bi's in Bi₂Se₃ by over half."], "caution": "Some of these results are doubtful; see the notes after them.", "structure": {"cell": {"a": 3.357, "c": 9.224}, "sites": [["Hf", "1a", 0, 0, 0], ["Hf", "2g", 0, 0, 0.333], ["Rh", "1d", 0.5, 0.5, 0.5], ["Ir", "2h", 0.5, 0.5, 0.1674]], "relaxed_in": "r²SCAN", "starting_structure": "a calculated one from the Alexandria database"}, "values": {"sites": {"Hf1": {"Vzz_1e21_V_per_m2": 4.65, "asymmetry": 0.0, "isotope": "177Hf", "quadrupole_coupling_size_MHz": 379, "highest_NQR_line_MHz": 81.3}, "Hf2": {"Vzz_1e21_V_per_m2": 5.94, "asymmetry": 0.0, "isotope": "177Hf", "quadrupole_coupling_size_MHz": 484, "highest_NQR_line_MHz": 104}, "Rh": {"Vzz_1e21_V_per_m2": -2.77, "asymmetry": 0.0}, "Ir": {"Vzz_1e21_V_per_m2": -9.8, "asymmetry": 0.0, "Vzz_axis": "along c (along its bonds to Ir and Rh)", "isotope": "191Ir", "quadrupole_coupling_size_MHz": 193, "highest_NQR_line_MHz": 96.7}}}, "ground_state": {"method": "r²SCAN", "program": "dft", "energy_above_hull_meV_per_atom": 105, "magnetic_order": "none"}, "notes_on_the_results": {"notes": ["By Löwdin's projections in the DFT code, Ir's d orbitals hold 8.01 electrons, and dxy + dx²−y² − (dxz + dyz)/2 − dz² is +0.08, with z along the axis of Vzz. These counts move charge from anions to cations, so they compare only between sites with like neighbours, and to about 0.03 electron. A positive imbalance makes Vzz more positive, but uneven p orbitals, which aren't counted, often outweigh it.", "The gradient at Ir is less sure than the known error says.", "At Hf1, Hf2 and Rh, a coarser mesh of k-points may change the gradient by up to a quarter, or by 0.04 × 10²¹ V/m² where it is small."]}, "run_times": {"this_property": ["r²SCAN single point with electric field gradients (6 atoms, 3,888 k-points): 94 s on 4 vCPUs (Intel Xeon).", "r²SCAN single point with electric field gradients on a coarser k-mesh as a check (6 atoms, 1,800 k-points): 41 s on 4 vCPUs (Intel Xeon).", "r²SCAN single point (6 atoms, 864 k-points): 26 s on 4 vCPUs (Intel Xeon).", "Together these used 11 vCPU-minutes."]}}